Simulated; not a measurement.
{"formula": "HfRu", "space_group": "Pm-3m", "property": "surface energy and work function", "of": {"face": "(1 0 0)", "termination": "half a plane of Ru, with Hf at 1.61 Å beneath it as cut"}, "method": {"name": "r²SCAN on a slab", "program": "dft", "known_error": "In our r²SCAN tests, work functions were 0.2 eV too low on average and up to 0.7 (37 faces of 16 crystals), and five elements' mean surface energies within 21% of measurement; compounds' are untested."}, "notes": ["The surface stress is rough: in our test on one face of a metal, it went from 0.8 to 1.9 N/m with the mesh and the thickness.", "The cut leaves half of one plane on each side, and a face that ends in a whole plane can have very different values.", "The cut breaks 38.3 Hf–Ru (2.80 Å), 28.7 Ru–Ru (3.23 Å) and 9.6 Hf–Hf (3.23 Å) bonds per nm², for the two new faces together.", "The slab is bare and stoichiometric. A learned potential (PET-OMat) chose its cut and starting positions, from which r²SCAN relaxed it. A reconstruction may have been missed, and no other thickness was tried.", "The values leave out spin–orbit coupling."], "structure": {"cell": {"a": 3.231}, "sites": [["Hf", "1a", 0, 0, 0], ["Ru", "1b", 0.5, 0.5, 0.5]], "relaxed_in": "r²SCAN", "starting_structure": "a measured one from the Crystallography Open Database", "slab": {"atoms": 20, "thickness_A": 16.2, "surface_cell": {"a": 4.57, "b": 4.57, "gamma": 90.0}}}, "values": {"surface_energy_J_per_m2": 2.7, "work_function_eV": 3.24, "tensile_surface_stress_averaged_over_directions_N_per_m": 2.4, "outer_atoms_move_out_from_slab_middle_A": {"Ru": -0.31}}, "ground_state": {"method": "r²SCAN", "program": "dft", "energy_above_hull_meV_per_atom": 0, "magnetic_order": "none"}, "run_times": {"this_property": ["The learned potential PET-OMat, first guess at the structure, which DFT may not use (2 atoms): 10 s on 4 vCPUs (AMD EPYC).", "The learned potential PET-OMat, screening and relaxations of candidate slabs, 3 runs (at most 112 atoms): from 13 s (1 face) to 46 s (7 faces) on 16 vCPUs, summing to 81 s.", "r²SCAN relaxation in a fixed cell (14 atoms, 96 k-points, cell with vacuum, 4 steps): 66 s on 4 vCPUs (Intel Xeon 6975P-C).", "r²SCAN relaxation in a fixed cell, 3 runs (cell with vacuum): from 22 s (20 atoms, 64 k-points, 4 steps) to 50 s (32 atoms, 40 k-points, 5 steps) on 16 vCPUs (AMD EPYC), summing to 96 s.", "r²SCAN single point, 6 runs: from 16 s (4 atoms, 3,024 k-points) to 81 s (14 atoms, 204 k-points, cell with vacuum) on 4 vCPUs, summing to 4.4 min.", "r²SCAN single point, 2 runs (cell with vacuum): 27 s (20 atoms, 144 k-points) and 61 s (32 atoms, 84 k-points) on 16 vCPUs (AMD EPYC).", "Together these used 93 vCPU-minutes.", "These runs were for 4 cuts of its faces together."]}}